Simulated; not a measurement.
{"property": "hyperfine couplings of a paramagnetic defect, as ESR and ENDOR would see them", "host": "SiGe, ordered as zinc blende (the real alloy is random)", "formula": "SiGe", "defect": "a vacancy of Ge", "symbol": "v_Ge", "charge": -1, "spin_S": "1/2", "method": "Every coupling is calculated by DFT, and not measured, in the plane-wave PAW program VASP 6.6.1 (a patched build), with the tensors as in Szász, Hornos, Marsman and Gali (Phys. Rev. B 88, 075202). Each is under its method's name: the screened hybrid HSE06; DD-PBE0, an unscreened hybrid with a share of 1/ε∞ = 0.081 of exact exchange (with ε∞ from HSE06 in our DFT code); the meta-GGA r²SCAN; or the GGA PBEsol. With less exact exchange a trapped carrier tends to spread further. The cell has 216 sites, on r²SCAN's lattice from our DFT code, with the Γ point alone, a cutoff of 280 eV and the PAW files Ge_GW and Si_GW. The starting structure and the spin came from an earlier search over sites, shapes and spins, in r²SCAN and HSE06 in our DFT code. That state was first relaxed more tightly in HSE06 in that program. HSE06 relaxed it at that spin, aiming at forces under 0.05 eV/Å. Each method was then made self-consistent at that one structure and spin, from HSE06's orbitals. To show the one k-point's error, which is probably smaller in the hybrids, PBEsol was also run on a 2×2×2 Monkhorst–Pack mesh. It leaves out the frozen core's polarisation at Ge and Si. No quadrupole coupling is given for Ge, as the field gradient there depends too much on the PAW file or on spin–orbit coupling. The calculation is scalar-relativistic, with no spin–orbit coupling, and so has no g shift and no orbital term. It has no vibrations either. Nuclear spins, moments and abundances are from EasySpin's table, after Stone (IAEA INDC(NDS)-0658 and 0650).", "lab_check": "For nuclei other than transition-metal guests' own, the method passed its check against 73 measured couplings of 45 centres: HSE06's median error in a coupling's size was 7%, with 65 within 30%. DD-PBE0's was 7%, r²SCAN's 10% and PBEsol's 19%. HSE06's median error in 16 measured quadrupole couplings' sizes was 8%, and 58 of 71 centres had the point group of their source's model. Signs weren't checked, and many of the measured values were read from abstracts or from others' tables. Another 8 measured centres have no finished calculation.", "known_error": "In tests in HSE06 on a few centres, the largest coupling of the atom with the most spin changed by up to 7% in a cell twice as large (5 centres, in SiC, AlN, Si₃N₄ and HfO₂), by up to 3% with a higher cutoff and finer grids (9 centres), and by under 1% when relaxed further (10). In the first two of those tests, weaker couplings changed by up to 11% and 6%. All of those were at the Γ point. For five more centres in smaller cells of InGaZnO₄, In₂O₃ and ZnO, three of them at a mean-value point, the higher cutoff and finer grids changed none by over 4%. In narrower gaps the spin reaches further, and the errors are larger: for Se⁺ in Si, in PBEsol, 512 sites on a mesh changed the nearest Si's coupling by about 20%, and a weaker one by over a factor of two. Each PAW file was tested on a few small radicals or free ions, against all-electron X2C in PySCF in the same functional, with the coupling's operator by our own code. Each isotope below has VASP's error in a for the worst test with s-like spin, and for the worst with pure p or d spin, whose a comes from polarisation alone, where there was such a test. Those errors are percentages of the all-electron HSE06 value, and a positive one lies on the side away from zero. With p or d spin, much of r²SCAN's and PBEsol's difference from HSE06 in a is this error in the core's treatment, so b and the atoms' spins compare the functionals more fairly. The field gradients weren't tested in that way. Quadrupole couplings of B, Zn, Ga, Ge and In may be somewhat off. Searching 61 defects again, with three times the random moves, found a lower state at 7 of their 183 stable charges (4%).", "definitions": "Couplings are for H = S·A·I, with the state's whole spin S, and include the sign of the isotope's magnetic moment. The isotropic part a is the contact term. The axial part b is half of the dipolar principal value of largest size, so an axial tensor has a + 2b along its axis and a − b across it. At g = 2, 28.0 MHz splits a line by 1 mT. Vzz is the electric field gradient's principal value of largest size, and η is |Vxx − Vyy|/|Vzz|. In the methods other than HSE06, b and Vzz are from the principal values whose axes lie nearest to HSE06's. An atom's spin is the net spin, in electrons, of all the space that is nearer to it than to any other atom, so a vacancy's is shared among its neighbours. The parts by angular momentum are those within its PAW sphere, which misses much of a diffuse orbital and can take in some of a neighbour's. Places are in Å from the defect's middle. They and the axes are in the Cartesian frame of the primitive cell below. A small v is a vacancy.", "notes": ["The search met a lower state, at this charge or another, in which the host had rearranged further or another defect had formed. That state wasn't taken as a start.", "The search left doubts about this state, such as whether the rearranged host holds its carrier as much as the defect does, or whether it's the lowest.", "Another state, with S = 3/2, was relaxed too, and in HSE06 lies 0.03 eV above this one, which is too close to tell which is the ground state."], "structure_in_HSE06": {"in_words": "A 4-fold site of Ge is empty.", "atoms_as_element_x_y_z_spin": ["Si 1.37 0.97 0.97 0.02", "Si 1.38 -0.97 -0.97 0.02", "Si -1.30 -1.17 1.17 0.23", "Si -1.30 1.17 -1.17 0.23"]}, "spin_on_all_atoms_by_element": {"HSE06": {"Ge": 0.29, "Si": 0.7}, "DD-PBE0": {"Ge": 0.32, "Si": 0.68}, "r²SCAN": {"Ge": 0.3, "Si": 0.7}, "PBEsol": {"Ge": 0.34, "Si": 0.66}, "PBEsol on the mesh": {"Ge": 0.33, "Si": 0.67}}, "isotopes": {"²⁹Si": {"I": "1/2", "γ/2π_MHz/T": -8.465, "natural_abundance_percent": 4.6832, "tests_on_radicals": {"with s-like spin": {"all_electron_a_in_HSE06_MHz": -416, "VASP's_error_percent": {"HSE06": 1, "r²SCAN": -5, "PBEsol": 2}}, "with pure p spin": {"all_electron_a_in_HSE06_MHz": -145, "VASP's_error_percent": {"HSE06": 3, "r²SCAN": -15, "PBEsol": 8}}, "VASP's_error_in_b_in_HSE06_percent": -1}}, "⁷³Ge": {"I": "9/2", "γ/2π_MHz/T": -1.49, "Q_barn": -0.19, "natural_abundance_percent": 7.73, "tests_on_radicals": {"with s-like spin": {"all_electron_a_in_HSE06_MHz": -209, "VASP's_error_percent": {"HSE06": 1, "r²SCAN": -2, "PBEsol": 1}}, "with pure p spin": {"all_electron_a_in_HSE06_MHz": -60.2, "VASP's_error_percent": {"HSE06": -3, "r²SCAN": -14, "PBEsol": 0}}, "VASP's_error_in_b_in_HSE06_percent": 1}}}, "about_the_shells": "No symmetry was imposed on the runs. The approximate point group has those of the crystal's operations that keep the nearby atoms within 0.07 Å (0.2 Å in a flexible network, if its bonds match), and the main spins and their couplings within 15%, in HSE06 or on a mesh if one was run. Spins and tensors are averaged over it, since the supercell and its k-point often have less symmetry than the defect. Where they split like nuclei by more than that, the group found is too low. A shell is the nuclei of one element that lie about as far from the defect's middle and whose principal values match within about 5% of the largest, by symmetry or by chance. Its values are their mean, and its place, neighbours and axis are those of one of them. Only the defect's own atoms, those with the most spin and the most strongly coupled are given, and none that lies nearly as close to the defect's image in the next cell. The values are for one frozen structure, whose spin can be gathered on fewer atoms than ESR finds. A real centre that hops or tunnels between like distortions shows their average, and one on another of the host's sites may differ.", "approximate_point_group": "C2v", "shells": [{"nucleus": "²⁹Si", "count": 2, "role": "the one with the most spin in HSE06", "place_Å": "-1.30 -1.17 1.17", "neighbours": "3 Ge at 2.42 to 2.47 Å", "spin_on_each_atom": {"HSE06": 0.235, "DD-PBE0": 0.21, "r²SCAN": 0.226, "PBEsol": 0.184, "PBEsol on the mesh": 0.185}, "spin_in_its_sphere_in_HSE06": {"s": 0.042, "p": 0.07}, "isotropic_a_MHz": {"HSE06": -385, "DD-PBE0": -340, "r²SCAN": -382, "PBEsol": -314, "PBEsol on the mesh": -293}, "axial_b_MHz": {"HSE06": -22.1, "DD-PBE0": -19.2, "r²SCAN": -20.9, "PBEsol": -16.0, "PBEsol on the mesh": -16.3}, "principal_values_in_HSE06_MHz": [-429, -365, -360], "axis_of_b_in_HSE06": "0.61 0.56 -0.56"}, {"nucleus": "²⁹Si", "count": 2, "place_Å": "-1.38 -4.12 4.12", "from_the_nearest_atom_with_the_most_spin_Å": 4.17, "neighbours": "4 Ge at 2.40 to 2.43 Å", "spin_on_each_atom": {"HSE06": 0.036, "DD-PBE0": 0.035, "r²SCAN": 0.037, "PBEsol": 0.032, "PBEsol on the mesh": 0.034}, "spin_in_its_sphere_in_HSE06": {"s": 0.003, "p": 0.013, "d": 0.001}, "isotropic_a_MHz": {"PBEsol": -19.8, "PBEsol on the mesh": -27.3}, "axial_b_MHz": {"HSE06": -4.63, "DD-PBE0": -4.41, "r²SCAN": -4.62, "PBEsol": -3.96, "PBEsol on the mesh": -3.81}, "principal_values_in_HSE06_MHz": [-34.7, -21.2, -20.4], "axis_of_b_in_HSE06": "-0.54 -0.60 0.60"}, {"nucleus": "⁷³Ge", "count": 2, "place_Å": "-0.06 2.68 -2.68", "from_the_nearest_atom_with_the_most_spin_Å": 2.47, "neighbours": "4 Si at 2.40 to 2.47 Å", "spin_on_each_atom": {"HSE06": 0.057, "DD-PBE0": 0.053, "r²SCAN": 0.053, "PBEsol": 0.049, "PBEsol on the mesh": 0.047}, "spin_in_its_sphere_in_HSE06": {"s": 0.007, "p": 0.025, "d": 0.002}, "isotropic_a_MHz": {"HSE06": -23.5, "DD-PBE0": -20.9, "r²SCAN": -23.5, "PBEsol": -18.7, "PBEsol on the mesh": -20.9}, "axial_b_MHz": {"HSE06": -2.88, "DD-PBE0": -2.63, "r²SCAN": -2.73, "PBEsol": -2.41, "PBEsol on the mesh": -2.14}, "principal_values_in_HSE06_MHz": [-29.3, -21.0, -20.2], "axis_of_b_in_HSE06": "0.50 0.61 -0.61"}, {"nucleus": "²⁹Si", "count": 4, "place_Å": "-4.16 -1.39 4.14", "from_the_nearest_atom_with_the_most_spin_Å": 4.13, "neighbours": "4 Ge at 2.40 to 2.41 Å", "spin_on_each_atom": {"HSE06": 0.017, "DD-PBE0": 0.017, "r²SCAN": 0.017, "PBEsol": 0.018, "PBEsol on the mesh": 0.017}, "spin_in_its_sphere_in_HSE06": {"s": 0.001, "p": 0.007}, "isotropic_a_MHz": {"HSE06": -10.2, "DD-PBE0": -9.95, "r²SCAN": -12.2, "PBEsol": -10.7, "PBEsol on the mesh": -11.6}, "axial_b_MHz": {"HSE06": -2.33, "DD-PBE0": -2.38, "r²SCAN": -2.35, "PBEsol": -2.31, "PBEsol on the mesh": -2.18}, "principal_values_in_HSE06_MHz": [-14.8, -7.94, -7.75], "axis_of_b_in_HSE06": "0.54 0.60 -0.59"}, {"nucleus": "⁷³Ge", "count": 2, "place_Å": "-0.01 5.53 -5.53", "from_the_nearest_atom_with_the_most_spin_Å": 6.29, "neighbours": "4 Si at 2.40 to 2.42 Å", "spin_on_each_atom": {"HSE06": 0.014, "DD-PBE0": 0.014, "r²SCAN": 0.014, "PBEsol": 0.014, "PBEsol on the mesh": 0.013}, "spin_in_its_sphere_in_HSE06": {"s": 0.001, "p": 0.008, "d": 0.001}, "isotropic_a_MHz": {"PBEsol": -2.96, "PBEsol on the mesh": -5.24}, "axial_b_MHz": {"HSE06": -0.87, "DD-PBE0": -0.88, "r²SCAN": -0.9, "PBEsol": -0.88, "PBEsol on the mesh": -0.65}, "principal_values_in_HSE06_MHz": [-4.92, -2.36, -2.25], "axis_of_b_in_HSE06": "0.36 0.66 -0.66"}, {"nucleus": "⁷³Ge", "count": 4, "place_Å": "2.77 2.70 -0.03", "from_the_nearest_atom_with_the_most_spin_Å": 4.49, "neighbours": "4 Si at 2.39 to 2.44 Å", "spin_on_each_atom": {"HSE06": 0.01, "DD-PBE0": 0.01, "r²SCAN": 0.011, "PBEsol": 0.009, "PBEsol on the mesh": 0.011}, "spin_in_its_sphere_in_HSE06": {"s": 0.001, "p": 0.007}, "isotropic_a_MHz": {"HSE06": -1.72, "DD-PBE0": -1.35, "r²SCAN": -2.32, "PBEsol": -0.92, "PBEsol on the mesh": -2.46}, "axial_b_MHz": {"HSE06": -0.73, "DD-PBE0": -0.72, "r²SCAN": -0.77, "PBEsol": -0.69, "PBEsol on the mesh": -0.69}, "principal_values_in_HSE06_MHz": [-3.18, -1.01, -0.98], "axis_of_b_in_HSE06": "0.49 0.68 -0.54"}, {"nucleus": "⁷³Ge", "count": 2, "place_Å": "0.03 2.54 2.54", "from_the_nearest_atom_with_the_most_spin_Å": 4.17, "neighbours": "4 Si at 2.41 to 2.59 Å", "spin_on_each_atom": {"HSE06": -0.001, "DD-PBE0": 0.0, "r²SCAN": 0.001, "PBEsol": 0.001, "PBEsol on the mesh": 0.001}, "spin_in_its_sphere_in_HSE06": {"p": -0.001}, "isotropic_a_MHz": {"HSE06": 1.86, "DD-PBE0": 1.35, "r²SCAN": 0.96, "PBEsol": 1.31, "PBEsol on the mesh": 1.05}, "axial_b_MHz": {"HSE06": 0.11, "DD-PBE0": 0.09, "r²SCAN": 0.08, "PBEsol": 0.1, "PBEsol on the mesh": 0.07}, "principal_values_in_HSE06_MHz": [2.07, 1.79, 1.71], "axis_of_b_in_HSE06": "0.77 -0.45 -0.45"}, {"nucleus": "⁷³Ge", "count": 4, "place_Å": "-5.54 5.54 0.00", "from_the_nearest_atom_with_the_most_spin_Å": 6.2, "neighbours": "4 Si at 2.40 to 2.41 Å", "spin_on_each_atom": {"HSE06": 0.005, "DD-PBE0": 0.005, "r²SCAN": 0.005, "PBEsol": 0.005, "PBEsol on the mesh": 0.005}, "spin_in_its_sphere_in_HSE06": {"p": 0.002}, "isotropic_a_MHz": {"HSE06": -1.43, "DD-PBE0": -1.58, "r²SCAN": -1.64, "PBEsol": -1.95, "PBEsol on the mesh": -1.79}, "axial_b_MHz": {"HSE06": -0.29, "DD-PBE0": -0.29, "r²SCAN": -0.28, "PBEsol": -0.29, "PBEsol on the mesh": -0.29}, "principal_values_in_HSE06_MHz": [-2.01, -1.18, -1.11], "axis_of_b_in_HSE06": "0.65 -0.64 -0.42"}], "agreement_between_methods": {"about": "Each is against HSE06. The overlap is 1 − Σ|s − s′|/Σ(|s| + |s′|) over all atoms, and is 1 where their spins are the same. The counts and the mean are over the shells above that have a principal value of 5 MHz or more in HSE06, and the mean is of the changes' sizes, in the principal value whose axis lies nearest to that of HSE06's largest.", "DD-PBE0": {"overlap_of_the_atoms'_spins": 0.94, "shells_with_the_same_sign_of_a": "4 of 4", "same_strongest_shell": true, "mean_change_in_the_largest_principal_value_percent": 8}, "r²SCAN": {"overlap_of_the_atoms'_spins": 0.96, "shells_with_the_same_sign_of_a": "4 of 4", "same_strongest_shell": true, "mean_change_in_the_largest_principal_value_percent": 7}, "PBEsol": {"overlap_of_the_atoms'_spins": 0.87, "shells_with_the_same_sign_of_a": "4 of 4", "same_strongest_shell": true, "mean_change_in_the_largest_principal_value_percent": 16}}, "host_crystal": {"space_group": "F-43m", "primitive_cell_Å": ["2.7734 -2.7734 0.0000", "-2.7734 0.0000 -2.7734", "2.7734 2.7734 0.0000"], "supercell_matrix": [[3, 6, 3], [3, 0, 3], [3, 0, -3]], "nearest_image_Å": 16.6}, "run_times": ["a rough start in PBEsol or PBEsol+U, an HSE06 relaxation, and the couplings in HSE06 and then in the three other methods, and in PBEsol on a mesh, in VASP (215 atoms): 3,818 s on 32 vCPUs (AMD EPYC).", "a rough start in PBEsol or PBEsol+U and an HSE06 relaxation of the other state, in VASP (215 atoms): 1,387 s on 32 vCPUs (AMD EPYC)."]}